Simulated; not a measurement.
{"material": "amorphous SiO₂/largely crystalline HfO₂ with an oxide layer of 75% Li and 25% Ga", "family": "dipole layers between amorphous silica and largely crystalline hafnia", "design": {"dopant": "Li", "codopant": "Ga", "share": 25}, "added_cations_1e14_per_cm2": {"Ga": 1.81, "Li": 5.44}, "method": "Learned potentials made this structure. NEP89 quenched the two films, and PET-MAD relaxed them, and then, with every mass set to 25 u, melted the middle of the stack at 5000 K, held it at 3200 K for 4.5 ps, cooled it to 1400 K in 9 ps and then to 100 K, and relaxed it. r²SCAN at 500 eV (PAW, Γ point, dipole correction) then relaxed it for up to 12 steps, towards 0.12 eV/Å. Atoms tagged 0 stayed where the potentials put them, and those tagged 2 moved as one body. The undoped stacks' and crystalline oxides' values were calculated beforehand in the DFT code, with the same PAW files. A threshold shift is the vacuum step of a blank, which is the same stack with a layer of HfO₂, less this stack's.", "check_against_measurements": "This method missed its check: for six elements, differences between mean shifts were 0.32 V off, where 0.25 was allowed and predicting no change gives 0.44. That supports a large change's direction, and not its size. The other quantities are unchecked. No measured shift was compared for Ga. No measured shift was compared for Li.", "limits": "There is no silicon channel, gate metal or fixed charge, and the layer was put at the interface by hand. The potentials have no explicit long-range electrostatics. PET-MAD's energies favour large dipoles more than r²SCAN's do, so it probably exaggerates differences between layers. The slab's free faces can set its gap. The melt's height is fixed by an assumed volume for each oxide, which the added thickness mostly repeats.", "note": "This is one small glass. Its step scatters from glass to glass by 0.6 to 1.2 V, depending on the layer, so only the mean of many is a prediction. A state's shares are as the DFT code divides it among the atoms, and another division would give other shares.", "zero_of_the_shifts": "The blank only adds HfO₂ to HfO₂, which should shift nothing, yet its vacuum step lies 0.26 ± 0.05 V from that of the stack with no layer, for an unknown cause. So the zero of these shifts is unsure by about that much, and those from the blank were mostly more negative than the measured ones.", "threshold_shift_of_all_cells_V": {"mean": -0.715, "standard_error": 0.075, "cells": 126, "mean_from_the_stack_with_no_layer": -0.449}, "r2SCAN": {"vacuum_step_hafnia_less_silica_eV": -0.925, "slab_gap_eV": 4.236, "highest_filled_state_shares": {"O": 0.94, "Si": 0.0, "Hf": 0.05, "Li": 0.01, "Ga": 0.0}, "lowest_empty_state_shares": {"O": 0.41, "Si": 0.0, "Hf": 0.58, "Li": 0.0, "Ga": 0.0}, "threshold_shift_V": -0.503, "largest_force_left_eV_per_angstrom": 0.072, "dopants": {"Ga": {"effective_coordination_number": 3.97, "oxygen_bond_angstrom": 1.846, "share_of_its_oxygens_on_Si": 0.38, "share_of_its_oxygens_on_Hf": 0.62}, "Li": {"effective_coordination_number": 2.98, "oxygen_bond_angstrom": 1.969, "share_of_its_oxygens_on_Si": 0.5, "share_of_its_oxygens_on_Hf": 0.67}}, "Si_O_Si_bridges": 44, "oxygens_on_one_Si": 8, "O_O_bonds": 0}, "structure_from_the_learned_potentials": {"cell_angstrom": [10.5, 10.5, 28.0], "elements": "O Si Si Si O O O Si O O O Si Si O Si O Si Si Si O Si O O Si O O O Si Si O O O O O Si O O Si O O Si O O O O Si O O Si O O O O Si O Si O O O Si Si O O Si O O O O O O O O O O O O O O O Hf O O O Hf O O O Hf O O Hf O Hf O O O O Hf O O O Hf O O Hf O O Hf Hf Hf O O O Hf O Hf O O O O O Hf Hf Hf Hf O O O Hf Hf O O Hf O O O Hf Hf Hf O Hf O O O O O Li Li Li Li O O O Li O Li Ga Ga", "tags": "00111100000110111001000110100110001110100111110011010100111110001101111012212111111212121221211121122221122121122121221212122111122212221121222111111111111111", "positions_angstrom": [[3.377, 3.662, 6.108], [4.443, 4.417, 7.092], [7.229, 6.697, 9.208], [5.265, 1.857, 13.708], [9.28, 6.34, 11.583], [1.052, 7.036, 12.628], [4.053, 10.207, 8.557], [3.452, 9.07, 7.554], [10.32, 10.194, 5.922], [0.429, 7.787, 7.205], [9.6, 4.135, 7.42], [2.603, 0.484, 13.748], [4.472, 0.287, 9.996], [0.727, 4.237, 5.465], [5.631, 6.553, 13.99], [3.879, 1.794, 10.095], [0.007, 7.388, 11.498], [1.226, 7.245, 8.554], [0.24, 4.218, 8.538], [4.46, 5.737, 13.251], [5.361, 7.169, 7.037], [0.87, 9.965, 8.377], [9.397, 2.346, 5.431], [8.61, 9.246, 10.596], [0.68, 1.141, 10.311], [4.699, 8.564, 6.65], [8.213, 2.002, 10.738], [9.644, 3.925, 5.833], [10.428, 0.563, 9.052], [2.07, 1.342, 12.464], [9.082, 10.294, 9.497], [4.219, 6.012, 6.97], [7.773, 5.666, 8.064], [6.551, 6.678, 6.045], [1.227, 2.208, 11.405], [4.376, 3.17, 13.622], [9.873, 3.884, 9.883], [0.819, 9.331, 6.877], [4.892, 8.007, 14.14], [2.749, 7.837, 8.392], [1.814, 3.294, 6.311], [8.116, 7.958, 9.758], [6.135, 1.793, 15.038], [4.248, 0.588, 13.766], [7.042, 6.517, 13.06], [3.682, 4.395, 12.823], [6.019, 4.172, 6.7], [0.948, 5.666, 8.65], [7.012, 1.012, 11.166], [6.086, 0.606, 9.925], [9.992, 1.498, 7.799], [9.767, 8.851, 11.69], [1.41, 1.772, 5.901], [3.552, 3.36, 10.026], [2.364, 9.515, 6.426], [7.235, 5.285, 6.555], [2.461, 9.361, 13.58], [1.964, 3.344, 10.499], [0.745, 7.676, 10.066], [9.141, 3.244, 11.194], [7.803, 5.725, 11.854], [4.112, 3.984, 8.617], [5.928, 7.349, 8.565], [10.37, 1.303, 6.217], [6.899, 5.831, 10.525], [10.39, 2.792, 12.134], [1.483, 3.366, 7.909], [7.634, 10.05, 11.648], [4.03, 9.811, 11.163], [8.143, 4.166, 12.085], [4.15, 4.224, 11.254], [8.346, 4.826, 5.438], [9.304, 0.918, 14.631], [3.878, 5.468, 20.751], [0.376, 0.217, 20.748], [9.252, 9.147, 18.129], [7.376, 7.995, 20.561], [3.665, 9.501, 16.451], [6.218, 1.639, 12.408], [4.03, 8.301, 18.42], [5.351, 6.732, 18.919], [2.076, 1.548, 18.918], [3.801, 1.587, 17.053], [0.377, 3.994, 22.137], [2.251, 9.399, 18.668], [9.126, 2.7, 22.508], [3.768, 4.464, 16.919], [2.127, 1.33, 21.031], [1.904, 0.967, 15.078], [5.626, 7.952, 22.516], [3.878, 3.992, 22.134], [0.597, 3.931, 16.624], [5.629, 1.329, 21.031], [9.369, 4.097, 18.684], [9.75, 5.484, 14.703], [6.116, 6.002, 15.389], [3.876, 2.741, 20.548], [9.596, 9.908, 16.1], [5.598, 3.915, 18.53], [2.131, 5.14, 22.568], [3.877, 0.214, 20.745], [9.127, 6.586, 21.048], [2.126, 2.7, 22.502], [8.286, 3.064, 16.529], [2.034, 5.497, 17.251], [9.127, 10.396, 22.565], [0.378, 5.47, 20.755], [7.409, 10.272, 18.566], [0.376, 9.249, 22.144], [3.093, 8.119, 15.166], [3.851, 7.009, 16.829], [5.627, 2.699, 22.503], [0.37, 2.745, 20.55], [9.325, 5.002, 16.664], [5.628, 5.139, 22.566], [0.582, 8.229, 18.363], [0.368, 7.996, 20.562], [9.124, 7.953, 22.523], [0.975, 9.044, 16.477], [7.376, 2.743, 20.548], [7.502, 5.289, 17.513], [9.126, 1.333, 21.034], [7.515, 3.198, 18.494], [5.629, 6.581, 21.044], [7.378, 3.992, 22.136], [5.703, 9.351, 18.322], [6.182, 1.426, 18.815], [8.915, 1.496, 18.955], [2.198, 0.359, 17.137], [3.877, 9.248, 22.14], [7.379, 5.468, 20.753], [2.128, 10.395, 22.562], [0.327, 2.716, 18.39], [5.626, 10.395, 22.563], [2.124, 7.953, 22.515], [9.129, 5.141, 22.569], [5.502, 5.587, 17.298], [3.749, 2.992, 18.394], [7.377, 9.247, 22.142], [2.172, 6.821, 18.851], [2.127, 6.582, 21.045], [7.378, 0.215, 20.748], [3.875, 7.993, 20.56], [0.018, 6.476, 17.474], [2.0, 4.039, 18.696], [1.949, 6.428, 15.297], [8.6, 6.995, 14.377], [5.196, 0.428, 16.568], [4.672, 9.412, 12.838], [2.435, 9.014, 11.672], [0.287, 1.15, 17.046], [2.11, 4.447, 13.175], [7.674, 0.182, 16.645], [8.97, 9.88, 13.361], [9.019, 8.677, 14.787], [0.364, 2.08, 15.28], [0.934, 5.684, 13.931], [7.876, 1.665, 15.47]]}, "structure_after_r2SCAN": {"cell_angstrom": [10.5, 10.5, 28.0], "elements": "O Si Si Si O O O Si O O O Si Si O Si O Si Si Si O Si O O Si O O O Si Si O O O O O Si O O Si O O Si O O O O Si O O Si O O O O Si O Si O O O Si Si O O Si O O O O O O O O O O O O O O O Hf O O O Hf O O O Hf O O Hf O Hf O O O O Hf O O O Hf O O Hf O O Hf Hf Hf O O O Hf O Hf O O O O O Hf Hf Hf Hf O O O Hf Hf O O Hf O O O Hf Hf Hf O Hf O O O O O Li Li Li Li O O O Li O Li Ga Ga", "tags": "00111100000110111001000110100110001110100111110011010100111110001101111012212111111212121221211121122221122121122121221212122111122212221121222111111111111111", "positions_angstrom": [[3.377, 3.662, 6.108], [4.443, 4.417, 7.092], [7.241, 6.694, 9.217], [5.692, 2.023, 13.639], [9.593, 6.285, 11.501], [1.372, 7.265, 12.492], [4.053, 10.207, 8.557], [3.452, 9.07, 7.554], [10.32, 10.194, 5.922], [0.429, 7.787, 7.205], [9.6, 4.135, 7.42], [3.028, 0.628, 13.653], [4.62, 0.292, 9.945], [0.727, 4.237, 5.465], [6.047, 6.73, 13.872], [3.958, 1.766, 10.076], [0.174, 7.481, 11.47], [1.226, 7.245, 8.554], [0.24, 4.218, 8.538], [4.978, 5.851, 13.047], [5.361, 7.169, 7.037], [0.87, 9.965, 8.377], [9.397, 2.346, 5.431], [8.609, 9.237, 10.632], [0.75, 1.168, 10.273], [4.699, 8.564, 6.65], [8.435, 2.005, 10.688], [9.644, 3.925, 5.833], [10.428, 0.563, 9.052], [2.31, 1.388, 12.4], [9.116, 10.27, 9.53], [4.219, 6.012, 6.97], [7.773, 5.666, 8.064], [6.551, 6.678, 6.045], [1.381, 2.194, 11.367], [4.812, 3.359, 13.722], [9.954, 3.91, 9.904], [0.819, 9.331, 6.877], [5.301, 8.171, 14.012], [2.749, 7.837, 8.392], [1.814, 3.294, 6.311], [8.108, 7.966, 9.779], [6.764, 1.827, 14.808], [4.671, 0.752, 13.618], [7.468, 6.744, 12.963], [4.107, 4.51, 12.812], [6.019, 4.172, 6.7], [0.948, 5.666, 8.65], [7.144, 1.097, 11.031], [6.219, 0.707, 9.777], [9.992, 1.498, 7.799], [9.76, 8.837, 11.734], [1.41, 1.772, 5.901], [3.678, 3.34, 10.05], [2.364, 9.515, 6.426], [7.235, 5.285, 6.555], [2.845, 9.511, 13.602], [2.102, 3.378, 10.518], [0.737, 7.788, 9.994], [9.308, 3.25, 11.231], [8.087, 5.771, 11.816], [4.112, 3.984, 8.617], [5.928, 7.349, 8.565], [10.37, 1.303, 6.217], [7.081, 5.798, 10.545], [10.575, 2.796, 12.137], [1.483, 3.366, 7.909], [7.616, 10.106, 11.615], [4.35, 9.789, 11.14], [8.346, 4.203, 12.131], [4.401, 4.15, 11.241], [8.346, 4.826, 5.438], [9.953, 1.137, 14.574], [4.647, 5.79, 20.677], [1.146, 0.54, 20.674], [10.014, 9.449, 18.076], [8.145, 8.318, 20.487], [4.412, 9.789, 16.425], [6.4, 1.902, 12.186], [4.768, 8.609, 18.354], [6.092, 7.052, 18.827], [2.838, 1.859, 18.84], [4.549, 1.884, 16.964], [1.147, 4.316, 22.063], [2.976, 9.712, 18.616], [9.895, 3.023, 22.434], [4.464, 4.745, 16.864], [2.896, 1.653, 20.957], [2.508, 1.212, 15.03], [6.395, 8.275, 22.442], [4.647, 4.315, 22.06], [1.28, 4.193, 16.549], [6.398, 1.652, 20.957], [10.06, 4.369, 18.582], [10.306, 5.787, 14.657], [6.58, 6.185, 15.255], [4.645, 3.064, 20.473], [10.322, 10.177, 16.035], [6.322, 4.212, 18.45], [2.9, 5.463, 22.494], [4.646, 0.537, 20.671], [9.896, 6.908, 20.974], [2.895, 3.022, 22.427], [8.893, 3.319, 16.416], [2.735, 5.774, 17.201], [9.896, 10.719, 22.491], [1.147, 5.792, 20.681], [8.18, 10.532, 18.526], [1.145, 9.572, 22.069], [3.597, 8.427, 15.211], [4.468, 7.288, 16.785], [6.396, 3.022, 22.429], [1.139, 3.068, 20.476], [10.022, 5.307, 16.621], [6.397, 5.462, 22.492], [1.335, 8.521, 18.319], [1.137, 8.319, 20.488], [9.894, 8.276, 22.449], [1.754, 9.28, 16.392], [8.145, 3.066, 20.474], [8.192, 5.618, 17.374], [9.896, 1.656, 20.959], [8.217, 3.46, 18.401], [6.398, 6.904, 20.97], [8.148, 4.315, 22.062], [6.443, 9.666, 18.271], [6.947, 1.718, 18.741], [9.669, 1.782, 18.89], [2.95, 0.668, 17.076], [4.646, 9.571, 22.066], [8.148, 5.791, 20.679], [2.897, 10.718, 22.488], [1.044, 2.998, 18.322], [6.395, 10.718, 22.488], [2.894, 8.276, 22.441], [9.898, 5.464, 22.495], [6.19, 5.875, 17.226], [4.472, 3.288, 18.316], [8.146, 9.57, 22.068], [2.904, 7.123, 18.8], [2.896, 6.905, 20.971], [8.147, 0.538, 20.674], [4.644, 8.316, 20.485], [0.731, 6.758, 17.447], [2.709, 4.336, 18.629], [2.564, 6.669, 15.213], [9.061, 7.239, 14.357], [5.936, 0.625, 16.602], [5.297, 9.597, 12.722], [2.935, 8.729, 11.84], [1.009, 1.408, 17.017], [2.553, 4.671, 13.179], [8.393, 0.449, 16.602], [9.504, 10.05, 13.38], [9.69, 8.883, 14.807], [1.029, 2.388, 15.264], [1.466, 5.983, 13.888], [8.492, 1.893, 15.38]]}, "run_times": ["melt and quench of 2 cells with the learned potential PET-MAD, 64 runs (158 atoms): 2,067 to 6,569 s each on 4 vCPUs (AMD EPYC, Intel Xeon).", "r²SCAN relaxation, 126 runs (158 atoms): 96 to 869 s each on 16 vCPUs (AMD EPYC, Intel Xeon).", "HSE06 single point, 4 runs (158 atoms): 362 to 880 s each on 16 vCPUs (AMD EPYC, Intel Xeon)."]}